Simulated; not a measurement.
{"formula": "Y4BiSb2Se", "space_group": "P2/m", "property": "plasma frequency and Fermi velocity", "method": {"name": "r²SCAN+rVV10", "program": "The DFT code and BoltzTraP2 26.3.1", "known_error": "In our tests on 28 metals, its plasma frequencies missed the measured ones by 13% in the median and were mostly too high, most of all in the magnets Fe and FeSn, at 1.7 and 2.6 times the measured."}, "notes": ["BoltzTraP2 interpolated the bands from 1808 irreducible k-points. The sums over the Fermi surface are at 300 K, without spin–orbit coupling. The plasma frequency is Drude's, unscreened. All electrons are taken to have one mean free path λ, which isn't calculated. Correlations that make electrons heavier are left out."], "values": {"plasma_frequency_eV": 3.54, "rms_fermi_velocity_1e5_m_per_s": 7.44, "resistivity_times_mean_free_path_1e-16_ohm_m2": 29.3, "lowest_plasma_frequency_eV": 3.52, "highest_plasma_frequency_eV": 3.55, "resistivity_times_mean_free_path_along_best_axis_1e-16_ohm_m2": 28.8, "resistivity_times_mean_free_path_along_worst_axis_1e-16_ohm_m2": 29.8}, "structure": {"cell": {"a": 7.484, "b": 4.323, "c": 7.488, "beta": 109.52}, "sites": [["Y", "2m", 0.2486, 0, 0.7448], ["Y", "2n", 0.2516, 0.5, 0.2559], ["Bi", "1a", 0, 0, 0], ["Sb", "1e", 0.5, 0.5, 0], ["Sb", "1g", 0.5, 0, 0.5], ["Se", "1f", 0, 0.5, 0.5]], "relaxed_in": "r²SCAN+rVV10", "starting_structure": "a calculated one from the Alexandria database"}, "ground_state": {"method": "r²SCAN+rVV10", "program": "dft", "energy_above_hull_meV_per_atom": 13, "magnetic_order": "none"}, "notes_on_the_results": {"notes": ["The plasma frequency is 3.55 eV along b, 3.55 along [10−1] and 3.52 along [101], with a root mean square of 3.54. On their own k-mesh, these sums have 0.25 states per eV and atom at the Fermi level.", "The resistivity times λ is 28.8 × 10⁻¹⁶ Ω m² along b, 29.4 along [101] and 29.8 along [10−1], with a harmonic mean of 29.3."]}, "run_times": {"this_property": ["r²SCAN+rVV10 single point with band energies, 7 runs (8 atoms, 224 k-points): from 11 s (bands at 100 k-points) to 45 s (bands at 1,808 k-points) on 16 vCPUs (AMD EPYC), summing to 2.3 min.", "BoltzTraP2, band interpolation and Boltzmann transport, 4 runs (8 atoms, 3 bands): from 3 s (100 irreducible k-points) to 14 s (1,808 irreducible k-points) on 4 vCPUs (AMD EPYC), summing to 25 s.", "Together these used 39 vCPU-minutes."]}}